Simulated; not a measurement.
{"material": "amorphous ZrO₂", "defect": "interstitial Fe", "method": "These results are calculated by density functional theory, in the hybrid HSE06 unless a key names another functional. The film is modelled by 6 periodic cells, with no surface, which were chosen from 12 for a low energy and a wide gap. First the learned potential PET-MAD-S 1.6 quenched them from the melt at about 70 K/ps, with springs to keep hot anions from pairing. r²SCAN then aged each by keeping whichever of over 100 local disturbances lowered it, and r²SCAN+rVV10 relaxed it to zero stress. Plain r²SCAN then relaxed its atoms once more. Each site is a random hollow of a cell. The film only relaxes about the defect, and isn't melted or annealed with it, so an impurity that was there during growth may be bonded otherwise. The search can move the defect by a bond or more, and to another place at each charge. Our plane-wave PAW DFT code relaxed each charge at fixed volume and spin, first in r²SCAN (500 eV) from distorted starts and from the neighbouring charges' structures, and then in HSE06 (450 eV) from the best of those, at Γ. Spin–orbit coupling and zero-point motion are left out. Charged cells have Kumagai and Oba's correction, and vertical levels that of Gake et al., both in our own code, with the film's dielectric constants from perturbation theory in r²SCAN, at Γ in one to three of its cells.", "known_error": "In our tests, mostly on vacancies, H and main-group guests in oxides and nitrides, a site's thermodynamic level in HSE06 moved by 0.05 eV in VASP at the same structures (root mean square), by 0.2 in a cell four times as large, and by 0.2 with 60% more starts, which moved a mean of six sites by 0.1. Most hardly moved, and a few by 1 eV or more. Those starts moved HSE06's vertical levels by 0.4 eV, and formation energies in both HSE06 and r²SCAN by 0.2, apart from two sites in Si₃N₄. Where we compared them, HSE06's gaps of such cells lay from about 1.5 eV under measured ones (SiO₂ and AlN) to about 1 over (Nb₂O₅), so whether a level near an edge is in a real film's gap isn't settled.", "check_against_measurements": "In HSE06, eleven vertical levels in amorphous oxides were 0.9 eV from measured absorption, photoemission and detrapping energies (root mean square), which misses our bar of 0.6, though an absorption also has the attraction that these leave out. The error in a change was 1.2 eV, against 2.1 for predicting none. HSE06's thermodynamic levels in two silicate glasses failed against redox potentials in melts: under 80% of pairs were in order, and changes were worse than predicting none. A melt compensates each charge and these cells don't, and the errors follow the defect's charge, by about 1 eV for each unit.", "definitions": "A level is the Fermi level at which two relaxed charges are equal in energy, whatever barrier lies between them. A vertical level keeps the atoms of its first charge, and has no attraction between electron and hole. Each method's edges are its own highest filled and lowest empty levels of the same cell with nothing added. They can be tail states, and they and the film's own traps can lie on the miscoordinated atoms that a fast quench leaves. U is the level at which a charge gains an electron less that at which it loses one. It is given only at sites where every carrier is on or beside the defect, and the spin on the Fe changes in both steps with no bond between anions made or broken, so its mean needn't be the difference of the mean levels. A carrier counts as spread if under about half of it lies in a sphere of 15 atoms' volume. So small a cell can't hold a shallow, hydrogen-like state. A state with no unpaired electron is spin-restricted. Each method has its own state of each charge, which is the lowest that it found, except that one with a spread carrier has to be 0.7 eV lower to count, and one with a carrier trapped elsewhere 0.5 eV. Charges that weren't tried can be lower, as the film itself can trap further carriers. A bond is any contact within 0.45 Å of the covalent radii's sum that no third atom bridges at over 80°. Formation energies have the Fermi level at the method's own valence edge, and exchange atoms with bcc Fe. They leave out what the glass itself gained, where undoing the defect shows a gain. If the Fe held all the change, its formal valence would be the charge. An atom's spin or share is that in its Voronoi cell.", "charges_tried": ["+4", "+3", "+2", "+1", "0"], "site": "2 of 6", "place_angstrom": [8.29, 3.06, 0.29], "the_host_cells_atoms_by_number_of_bonds_in_r2scan": {"O": {"2": 3, "3": 43, "4": 26}, "Zr": {"5": 1, "6": 15, "7": 16, "8": 4}}, "structure_before_relaxing_made_from_the_r2scan_host": {"lattice_angstrom": [[10.861, 0.151, -0.11], [0.15, 10.76, 0.045], [-0.113, 0.045, 11.464]], "positions_angstrom": {"O1": [0.73, 4.31, 7.29], "O2": [6.19, 6.11, 2.67], "O3": [8.78, 1.59, 7.95], "O4": [4.35, 8.71, 2.46], "O5": [4.2, 3.57, 3.59], "O6": [9.13, 3.8, 9.23], "O7": [7.6, 9.47, 9.8], "O8": [1.07, 7.69, 3.89], "O9": [5.86, 8.81, 6.15], "O10": [7.68, 1.45, 10.52], "O11": [7.83, 4.8, 4.19], "O12": [6.76, 4.52, 10.33], "O13": [4.13, 9.44, 11.27], "O14": [4.54, 1.29, 11.32], "O15": [1.92, 7.58, 10.97], "O16": [0.41, 2.26, 9.18], "O17": [2.06, 2.89, 0.31], "O18": [6.11, 3.83, 1.19], "O19": [1.89, 5.22, 5.14], "O20": [6.24, 3.5, 5.52], "O21": [0.19, 0.56, 0.43], "O22": [4.6, 7.07, 7.99], "O23": [7.41, 7.14, 4.8], "O24": [0.77, 10.2, 3.79], "O25": [3.66, 10.44, 4.67], "O26": [0.07, 10.2, 6.84], "O27": [3.08, 10.4, 7.68], "O28": [3.69, 4.33, 6.91], "O29": [3.76, 1.9, 5.94], "O30": [10.2, -0.07, 9.42], "O31": [2.92, 2.02, 8.66], "O32": [1.68, 2.32, 4.25], "O33": [6.6, 6.89, 9.81], "O34": [0.8, 1.76, 6.66], "O35": [5.22, 6.02, 5.3], "O36": [10.17, 5.62, 4.28], "O37": [10.24, 1.79, 2.98], "O38": [8.07, 9.63, 7.39], "O39": [2.84, 6.3, 2.16], "O40": [9.06, 10.29, 1.9], "O41": [8.75, 6.04, 10.92], "O42": [6.71, 9.46, 3.83], "O43": [2.85, 5.44, 9.22], "O44": [2.15, 10.86, 10.16], "O45": [7.63, 2.49, 3.04], "O46": [9.8, 7.99, 6.16], "O47": [0.65, 5.04, 10.47], "O48": [8.58, 4.92, 1.79], "O49": [0.96, 8.74, 9.03], "O50": [7.55, 6.92, 7.42], "O51": [1.6, 6.89, 7.17], "O52": [6.26, 4.65, 7.89], "O53": [5.37, 1.07, 2.92], "O54": [9.03, 4.99, 6.86], "O55": [10.57, 6.73, 1.85], "O56": [10.1, 6.87, 8.51], "O57": [10.09, 3.06, 0.39], "O58": [6.09, 0.96, 6.67], "O59": [9.24, 8.35, 3.64], "O60": [0.41, 4.04, 2.4], "O61": [6.71, 10.44, 1.16], "O62": [7.72, 7.58, 1.28], "O63": [10.16, 8.82, 0.2], "O64": [8.83, 10.87, 4.72], "O65": [4.8, 6.33, 11.43], "O66": [9.67, 2.81, 5.3], "O67": [4.3, 3.73, 10.22], "O68": [3.55, 7.81, 4.91], "O69": [1.77, 8.99, 1.58], "O70": [2.76, 0.76, 2.15], "O71": [5.67, 1.89, 8.96], "O72": [5.43, 10.08, 8.53], "Zr73": [6.92, 5.76, 0.53], "Zr74": [5.48, 7.71, 4.08], "Zr75": [2.1, 3.29, 6.04], "Zr76": [3.45, 6.35, 6.39], "Zr77": [9.7, 1.86, 10.3], "Zr78": [2.2, 3.52, 9.95], "Zr79": [5.98, 2.73, 10.94], "Zr80": [10.01, 8.99, 7.95], "Zr81": [4.66, 10.47, 6.44], "Zr82": [8.51, 6.56, 3.11], "Zr83": [-0.11, 6.03, 6.3], "Zr84": [7.44, 0.43, 2.96], "Zr85": [0.94, 1.93, 1.68], "Zr86": [8.24, 5.58, 8.99], "Zr87": [4.92, 5.52, 9.45], "Zr88": [8.14, 9.26, 0.3], "Zr89": [8.09, 9.03, 5.37], "Zr90": [9.41, 3.56, 3.41], "Zr91": [4.7, 10.61, 1.38], "Zr92": [6.38, 8.25, 8.31], "Zr93": [7.22, 0.53, 8.55], "Zr94": [1.25, 6.65, 9.27], "Zr95": [5.25, 2.88, 7.09], "Zr96": [7.05, 5.39, 6.02], "Zr97": [2.51, 9.1, 3.61], "Zr98": [10.63, 8.91, 2.32], "Zr99": [10.33, 5.08, 0.46], "Zr100": [10.6, 0.93, 4.9], "Zr101": [3.9, 0.38, 9.58], "Zr102": [9.94, 3.18, 7.4], "Zr103": [0.9, 9.53, 11.03], "Zr104": [3.56, 7.54, 0.77], "Zr105": [1.12, 0.43, 8.23], "Zr106": [6.09, 3.96, 3.24], "Zr107": [1.28, 5.77, 3.23], "Zr108": [3.61, 1.68, 3.81], "Fe109": [8.29, 3.06, 0.29]}}, "gap_in_hse06_ev": 5.35, "gap_in_r2scan_ev": 4.2, "levels": [{"charges": "+4/+3", "above_valence_edge_in_hse06_ev": 0.8, "below_conduction_edge_in_hse06_ev": 4.55, "above_valence_edge_in_r2scan_ev": 0.59}, {"charges": "+3/+2", "above_valence_edge_in_hse06_ev": 2.0, "below_conduction_edge_in_hse06_ev": 3.35, "above_valence_edge_in_r2scan_ev": 1.38}, {"charges": "+2/+1", "above_valence_edge_in_hse06_ev": 3.71, "below_conduction_edge_in_hse06_ev": 1.64, "above_valence_edge_in_r2scan_ev": 2.61}, {"charges": "+1/0", "above_valence_edge_in_hse06_ev": 4.64, "below_conduction_edge_in_hse06_ev": 0.71, "above_valence_edge_in_r2scan_ev": 3.49}], "vertical_levels": [{"from_charge": "+4", "to_charge": "+3", "above_valence_edge_in_hse06_ev": 2.24, "below_conduction_edge_in_hse06_ev": 3.11}, {"from_charge": "+3", "to_charge": "+2", "above_valence_edge_in_hse06_ev": 3.15, "below_conduction_edge_in_hse06_ev": 2.2}, {"from_charge": "+2", "to_charge": "+3", "above_valence_edge_in_hse06_ev": 0.75, "below_conduction_edge_in_hse06_ev": 4.6}, {"from_charge": "+2", "to_charge": "+1", "above_valence_edge_in_hse06_ev": 4.67, "below_conduction_edge_in_hse06_ev": 0.68}, {"from_charge": "+1", "to_charge": "+2", "above_valence_edge_in_hse06_ev": 2.66, "below_conduction_edge_in_hse06_ev": 2.69}, {"from_charge": "0", "to_charge": "+1", "above_valence_edge_in_hse06_ev": 3.68, "below_conduction_edge_in_hse06_ev": 1.67}], "u_by_charge_in_hse06_ev": {"+3": 1.2, "+2": 1.71, "+1": 0.93}, "states_in_hse06": [{"charge": "+4", "unpaired_electrons": 4, "carriers": "on or beside the defect", "lowest_of_the_charges_tried_at_fermi_levels": "below 0.80 eV", "formation_energy_in_r2scan_ev": -5.35, "correction_included_in_hse06_ev": 2.01, "bonds_of_the_added_Fe": "O at 1.72, O at 1.81, O at 1.85, O at 1.91, O at 1.95 Å", "atoms_with_most_spin": [{"atom": "Fe109", "spin": 3.42}, {"atom": "O45", "spin": 0.21, "from_the_added_atom_angstrom": 1.9, "bonds": "Fe at 1.95, Zr at 2.19, Zr at 2.25, Zr at 2.33 Å"}, {"atom": "O10", "spin": 0.11, "from_the_added_atom_angstrom": 1.7, "bonds": "Fe at 1.72, Zr at 2.15, Zr at 2.26 Å"}], "other_minima": [{"uncorrected_energy_over_this_in_hse06_ev": 0.37, "unpaired_electrons": 6, "carriers": "some trapped elsewhere in the film"}], "unpaired_electrons_tried_in_either_method": [0, 2, 4, 6], "starts": {"HSE06": 2, "r²SCAN": 22}, "largest_force_ev_per_angstrom": 0.046, "relaxed_positions_of_atoms_that_moved_over_0.15_angstrom": {"O1": [0.69, 4.31, 7.44], "O3": [8.79, 1.55, 8.11], "O5": [4.19, 3.63, 3.45], "O6": [8.98, 3.75, 9.23], "O7": [8.14, 10.67, 10.21], "O10": [7.61, 2.04, 11.35], "O12": [6.55, 4.61, 10.29], "O16": [0.27, 2.24, 9.29], "O17": [1.8, 2.97, 0.24], "O18": [6.34, 3.82, 1.16], "O26": [0.33, 10.17, 6.78], "O27": [3.33, 10.49, 7.87], "O30": [10.42, -0.08, 9.31], "O31": [2.58, 2.32, 8.29], "O32": [1.68, 2.33, 4.5], "O34": [0.62, 1.78, 6.73], "O38": [8.16, 9.47, 7.51], "O45": [7.76, 2.53, 2.86], "O57": [9.83, 3.09, 0.41], "O61": [6.67, 10.38, 1.31], "O66": [9.55, 2.72, 5.39], "O67": [4.09, 3.71, 10.15], "O70": [2.74, 0.92, 2.16], "O72": [5.73, 9.88, 8.83], "Zr73": [6.83, 5.99, 0.4], "Zr75": [2.12, 3.2, 6.35], "Zr76": [3.38, 6.27, 6.27], "Zr77": [9.53, 1.63, 10.22], "Zr78": [1.96, 3.56, 9.84], "Zr79": [5.67, 2.78, 10.8], "Zr80": [10.23, 9.02, 7.84], "Zr88": [8.23, 9.45, 0.39], "Zr90": [9.57, 3.62, 3.65], "Zr91": [4.7, 10.64, 1.55], "Zr92": [6.21, 8.07, 8.07], "Zr93": [7.21, 0.42, 8.31], "Zr101": [4.03, -0.01, 9.81], "Zr105": [1.24, 0.54, 8.27], "Zr108": [3.53, 1.81, 3.85], "Fe109": [8.14, 3.19, 1.07]}}, {"charge": "+3", "unpaired_electrons": 5, "carriers": "on or beside the defect", "lowest_of_the_charges_tried_at_fermi_levels": "above 0.80 eV and below 2.00 eV", "formation_energy_in_r2scan_ev": -4.77, "correction_included_in_hse06_ev": 1.29, "bonds_of_the_added_Fe": "O at 1.89, O at 1.93, O at 1.93, O at 2.03, O at 2.03 Å", "atoms_with_most_spin": [{"atom": "Fe109", "spin": 4.18}, {"atom": "O10", "spin": 0.18, "from_the_added_atom_angstrom": 1.9, "bonds": "Fe at 1.93, Zr at 2.16, Zr at 2.16 Å"}, {"atom": "O45", "spin": 0.18, "from_the_added_atom_angstrom": 1.9, "bonds": "Fe at 1.89, Zr at 2.20, Zr at 2.28, Zr at 2.29 Å"}, {"atom": "O57", "spin": 0.15, "from_the_added_atom_angstrom": 1.9, "bonds": "Fe at 1.93, Zr at 2.12, Zr at 2.12, Zr at 2.40 Å"}], "other_minima": [{"uncorrected_energy_over_this_in_hse06_ev": 0.5, "unpaired_electrons": 3}], "unpaired_electrons_tried_in_either_method": [1, 3, 5], "starts": {"HSE06": 2, "r²SCAN": 19}, "largest_force_ev_per_angstrom": 0.019, "relaxed_positions_of_atoms_that_moved_over_0.15_angstrom": {"O3": [8.78, 1.59, 8.18], "O5": [4.3, 3.59, 3.48], "O7": [7.58, 9.71, 9.85], "O10": [7.74, 1.85, 11.06], "O18": [6.37, 3.73, 1.15], "O32": [1.82, 2.53, 4.24], "O37": [10.38, 1.87, 3.06], "O45": [7.82, 2.45, 2.89], "O66": [9.59, 2.71, 5.4], "Zr79": [5.8, 2.77, 10.81], "Zr84": [7.37, 0.29, 2.99], "Zr90": [9.62, 3.63, 3.65], "Zr93": [7.18, 0.48, 8.36], "Fe109": [8.24, 2.94, 1.11]}}, {"charge": "+2", "unpaired_electrons": 4, "carriers": "on or beside the defect", "lowest_of_the_charges_tried_at_fermi_levels": "above 2.00 eV and below 3.71 eV", "formation_energy_in_r2scan_ev": -3.39, "correction_included_in_hse06_ev": 0.7, "bonds_of_the_added_Fe": "O at 1.96, O at 1.97, O at 2.11, O at 2.14, O at 2.23 Å", "atoms_with_most_spin": [{"atom": "Fe109", "spin": 3.65}], "unpaired_electrons_tried_in_either_method": [0, 2, 4], "starts": {"HSE06": 1, "r²SCAN": 14}, "largest_force_ev_per_angstrom": 0.009, "relaxed_positions_of_atoms_that_moved_over_0.15_angstrom": {"O10": [7.72, 1.65, 10.77], "O18": [6.3, 3.76, 1.17], "O32": [1.79, 2.49, 4.23], "Zr79": [5.86, 2.75, 10.83], "Zr90": [9.55, 3.62, 3.57], "Fe109": [8.21, 2.87, 1.1]}}, {"charge": "+1", "unpaired_electrons": 3, "carriers": "on or beside the defect", "lowest_of_the_charges_tried_at_fermi_levels": "above 3.71 eV and below 4.64 eV", "formation_energy_in_r2scan_ev": -0.78, "correction_included_in_hse06_ev": 0.27, "bonds_of_the_added_Fe": "O at 2.05, O at 2.05, O at 2.14, O at 2.28, O at 2.37 Å", "atoms_with_most_spin": [{"atom": "Fe109", "spin": 3.03}], "unpaired_electrons_tried_in_either_method": [1, 3, 5], "starts": {"HSE06": 1, "r²SCAN": 12}, "largest_force_ev_per_angstrom": 0.038, "relaxed_positions_of_atoms_that_moved_over_0.15_angstrom": {"O18": [6.27, 3.77, 1.19], "O32": [1.78, 2.45, 4.21], "Zr90": [9.5, 3.61, 3.53], "Fe109": [8.11, 2.7, 1.06]}}, {"charge": "0", "unpaired_electrons": 2, "carriers": "on or beside the defect", "lowest_of_the_charges_tried_at_fermi_levels": "above 4.64 eV", "formation_energy_in_r2scan_ev": 2.71, "bonds_of_the_added_Fe": "O at 1.97, O at 2.04, O at 2.15, O at 2.24, Zr at 2.58 Å", "atoms_with_most_spin": [{"atom": "Fe109", "spin": 2.79}, {"atom": "Zr79", "spin": -0.35, "from_the_added_atom_angstrom": 2.6, "bonds": "O at 2.08, O at 2.09, O at 2.13, O at 2.16, O at 2.17, O at 2.30, Fe at 2.58 Å"}, {"atom": "Zr84", "spin": -0.2, "from_the_added_atom_angstrom": 3.0, "bonds": "O at 2.07, O at 2.12, O at 2.13, O at 2.17, O at 2.18, O at 2.22 Å"}], "other_minima": [{"uncorrected_energy_over_this_in_hse06_ev": -0.12, "unpaired_electrons": 4, "carriers": "some trapped elsewhere in the film"}], "unpaired_electrons_tried_in_either_method": [0, 2, 4], "starts": {"HSE06": 2, "r²SCAN": 14}, "largest_force_ev_per_angstrom": 0.034, "relaxed_positions_of_atoms_that_moved_over_0.15_angstrom": {"O7": [7.98, 9.27, 9.59], "O10": [7.75, 1.19, 10.46], "O26": [-0.08, 10.22, 6.89], "O38": [8.0, 9.71, 7.25], "O57": [9.87, 3.02, 0.39], "O61": [6.67, 10.23, 1.11], "O67": [4.28, 3.78, 10.38], "O71": [5.8, 2.0, 8.93], "Zr80": [9.81, 8.96, 8.12], "Zr90": [9.47, 3.64, 3.57], "Fe109": [8.09, 2.84, 1.2]}}]}